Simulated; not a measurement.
{"material": "amorphous Sr₀.₆La₀.₄O₀.₈₇N₀.₂₂ on GaN", "family": "amorphous insulators on GaN and silicon carbide", "design": {"channel": "GaN", "host": "Sr", "guest": "La", "share": 0.4, "nitrogen": 0.2}, "what": "one cell of amorphous Sr₀.₆La₀.₄O₀.₈₇N₀.₂₂", "formula": "La18Sr27N10O39", "method": "Quenched from the melt with the learned potential PET-MAD, which also gave the vibrations, and relaxed with its cell in r²SCAN (our DFT code). The gap with vibrations is from one snapshot, so its difference from the gap at rest is noisy. A gap is at Γ. It passes over one filled level for every 20 anions, and up to as many empty ones that are spread over fewer than ten atoms. The optical permittivity is from r²SCAN in VASP.", "check_against_measurements": {"summary": "Barriers for holes were compared with 18 photoemission values from three groups, mostly of simple oxides on GaN. A change of insulator within one group's values was 0.63 eV off, against 1.03 eV for predicting no change, but among the metal oxides alone it was hardly better than predicting no change. Barriers for electrons failed the same check (1.6 eV off, no better than no change), and oxynitrides, the interface's own dipole and the other properties are unchecked.", "properties": {"barrier for holes": {"bar": "missed, with an error in a change of 0.63 eV, where 0.5 was allowed and predicting no change gives 1.03", "least_change_taken_as_resolved": "0.65 eV"}}, "failed": {"barrier for electrons": "an error in a change of 1.63 eV, against a bar of 0.50 and 1.60 for predicting no change"}}, "known_limit": "Against 12 measured cases on GaN and SiC, ten of this method's conduction edges were within about 0.8 eV, as often high as low. MgO's was about 3 eV too low, and that of an oxide of Al and Ti 1.5 eV too high. So a change in the barrier for electrons between insulators was no better than predicting none.", "caveats": ["By our own rule, a cell is partly crystallised if its cations' strongest Bragg peak is over half a perfect crystal's. Glassy ones have 0.15 to 0.4 of it, and some lie between.", "The hybrid's gaps of these glasses can miss those of real films by about 2 eV either way. Silica's is 9.9 eV against a measured 8.9 (Afanas'ev and Stesmans, 2000), and MgO's barriers on GaN are 2.3 eV for holes and 0.1 for electrons, against a measured 1.2 and 2.8 (Supardan and colleagues, 2019)."], "quench_ps": 13.8, "partly_crystallised": false, "density_g_cm3": 4.764, "optical_permittivity_zz": 4.055, "gap_ev": {"r2scan": 1.063, "hse06": 1.701, "dielectric_dependent_pbe0": 2.379, "dielectric_dependent_pbe0_with_vibrations": 2.347}, "cations": {"La": {"anions_around": 4.778, "median_bond_angstrom": 2.403}, "Sr": {"anions_around": 4.963, "median_bond_angstrom": 2.515}}, "largest_force_left_ev_angstrom": 0.227, "structure_from_learned_potential": {"lattice_angstrom": [[12.694, 0.0, 0.0], [0.0, 12.694, 0.0], [0.0, 0.0, 12.694]], "sites_fractional": [["O", 0.1769, 0.2749, 0.3403], ["Sr", 0.7588, 0.7845, 0.2775], ["Sr", 0.7144, 0.5375, 0.7546], ["La", 0.1455, 0.1778, 0.7382], ["O", 0.0592, 0.4465, 0.1677], ["La", 0.4202, 0.5082, 0.0709], ["Sr", 0.2339, 0.4193, 0.2356], ["La", 0.126, 0.614, 0.5586], ["O", 0.9873, 0.6593, 0.4226], ["Sr", 0.706, 0.8318, 0.8566], ["O", 0.8985, 0.8285, 0.8562], ["N", 0.1161, 0.6666, 0.7254], ["Sr", 0.884, 0.7872, 0.5376], ["La", 0.3852, 0.778, 0.1719], ["Sr", 0.9462, 0.6508, 0.8006], ["O", 0.7487, 0.2883, 0.9291], ["O", 0.6492, 0.2629, 0.2802], ["O", 0.29, 0.2954, 0.7137], ["N", 0.2037, 0.773, 0.5039], ["La", 0.6215, 0.6822, 0.5486], ["La", 0.6204, 0.9477, 0.1019], ["O", 0.6713, 0.6338, 0.9038], ["O", 0.7336, 0.9816, 0.2582], ["Sr", 0.5468, 0.9173, 0.3718], ["O", 0.3419, 0.5934, 0.23], ["Sr", 0.6365, 0.6825, 0.0803], ["O", 0.4663, 0.0145, 0.71], ["Sr", 0.4906, 0.697, 0.8487], ["O", 0.7636, 0.8343, 0.0653], ["O", 0.5406, 0.5317, 0.6726], ["La", 0.9261, 0.9954, 0.2164], ["O", 0.7958, 0.5941, 0.1674], ["O", 0.4026, 0.6858, 0.0233], ["O", 0.8929, 0.4729, 0.8676], ["O", 0.3079, 0.1127, 0.9634], ["Sr", 0.0526, 0.4547, 0.9763], ["Sr", 0.1223, 0.0865, 0.983], ["O", 0.546, 0.8575, 0.9589], ["O", 0.7273, 0.0284, 0.7958], ["O", 0.1108, 0.0127, 0.8057], ["O", 0.5778, 0.7965, 0.6996], ["Sr", 0.0107, 0.0757, 0.5282], ["Sr", 0.2442, 0.3238, 0.5096], ["N", 0.6744, 0.5106, 0.4656], ["O", 0.8788, 0.1709, 0.2154], ["Sr", 0.1553, 0.8523, 0.6972], ["La", 0.4093, 0.1575, 0.1073], ["Sr", 0.6884, 0.4543, 0.2799], ["O", 0.2742, 0.5082, 0.5326], ["O", 0.3301, 0.501, 0.8946], ["Sr", 0.3606, 0.6363, 0.4202], ["La", 0.4099, 0.8522, 0.6265], ["Sr", 0.677, 0.9694, 0.6147], ["O", 0.8198, 0.64, 0.638], ["La", 0.5976, 0.3803, 0.5787], ["O", 0.5297, 0.2671, 0.7298], ["La", 0.9444, 0.7945, 0.0325], ["La", 0.4133, 0.1694, 0.6375], ["O", 0.0503, 0.6485, 0.9827], ["N", 0.053, 0.986, 0.3564], ["Sr", 0.3627, 0.4739, 0.7047], ["Sr", 0.2273, 0.0864, 0.3611], ["La", 0.1004, 0.8137, 0.354], ["Sr", 0.4081, 0.9639, 0.8842], ["Sr", 0.9956, 0.3015, 0.2756], ["La", 0.8474, 0.4954, 0.5147], ["La", 0.6272, 0.168, 0.853], ["La", 0.9559, 0.5834, 0.2457], ["N", 0.5708, 0.1182, 0.0225], ["N", 0.7775, 0.3769, 0.6456], ["N", 0.4746, 0.7716, 0.4856], ["Sr", 0.7525, 0.4803, 0.0023], ["La", 0.9135, 0.0007, 0.7832], ["O", 0.1066, 0.274, 0.9019], ["N", 0.5481, 0.801, 0.2086], ["Sr", 0.2245, 0.6686, 0.8936], ["N", 0.8944, 0.9583, 0.6167], ["N", 0.3984, 0.0484, 0.256], ["O", 0.5972, 0.0818, 0.4774], ["O", 0.9742, 0.1809, 0.6962], ["La", 0.8737, 0.3109, 0.7835], ["Sr", 0.7207, 0.217, 0.1122], ["O", 0.8835, 0.4412, 0.3378], ["O", 0.3422, 0.3409, 0.1019], ["O", 0.716, 0.818, 0.4616], ["Sr", 0.7492, 0.1333, 0.3708], ["O", 0.0092, 0.9633, 0.0607], ["O", 0.5918, 0.4858, 0.1058], ["Sr", 0.497, 0.1926, 0.3604], ["Sr", 0.2955, 0.3098, 0.9116], ["O", 0.9513, 0.7879, 0.2294], ["O", 0.2113, 0.13, 0.5627], ["O", 0.4348, 0.2948, 0.5037], ["O", 0.3301, 0.8062, 0.79]]}, "structure_after_r2scan": {"lattice_angstrom": [[13.313, 0.677, 0.333], [0.677, 11.617, -0.186], [0.333, -0.186, 12.739]], "sites_fractional": [["O", 0.2085, 0.2755, 0.3436], ["Sr", 0.7836, 0.8239, 0.271], ["Sr", 0.6665, 0.5912, 0.699], ["La", 0.0811, 0.2835, 0.7601], ["O", 0.0706, 0.4531, 0.1895], ["La", 0.5103, 0.4054, 0.1481], ["Sr", 0.2485, 0.4151, 0.222], ["La", 0.133, 0.7116, 0.5552], ["O", 0.0076, 0.724, 0.423], ["Sr", 0.6848, 0.8229, 0.8814], ["O", 0.8646, 0.7959, 0.8537], ["N", 0.0743, 0.7739, 0.7231], ["Sr", 0.8723, 0.801, 0.5531], ["La", 0.4402, 0.7644, 0.2536], ["Sr", 0.9527, 0.6198, 0.7832], ["O", 0.7566, 0.2169, 0.9025], ["O", 0.6184, 0.2832, 0.2681], ["O", 0.2385, 0.3272, 0.7196], ["N", 0.1582, 0.8921, 0.4881], ["La", 0.6381, 0.6812, 0.4414], ["La", 0.6038, 0.9492, 0.1265], ["O", 0.6467, 0.6167, 0.8874], ["O", 0.7555, 0.0239, 0.217], ["Sr", 0.5265, 0.9457, 0.4182], ["O", 0.4077, 0.4313, 0.2969], ["Sr", 0.6656, 0.6434, 0.0988], ["O", 0.4087, 0.9702, 0.6453], ["Sr", 0.4579, 0.6537, 0.9405], ["O", 0.7474, 0.8216, 0.0607], ["O", 0.5048, 0.5461, 0.6307], ["La", 0.9321, 0.0409, 0.1772], ["O", 0.8173, 0.6114, 0.2182], ["O", 0.4832, 0.6061, 0.1267], ["O", 0.9354, 0.4141, 0.8405], ["O", 0.3149, 0.0837, 0.9445], ["Sr", 0.0186, 0.4399, 0.01], ["Sr", 0.137, 0.0801, 0.9516], ["O", 0.5193, 0.8481, 0.0025], ["O", 0.6058, 0.0029, 0.8003], ["O", 0.0829, 0.0795, 0.7722], ["O", 0.6037, 0.7743, 0.628], ["Sr", 0.0188, 0.0775, 0.5286], ["Sr", 0.2136, 0.3521, 0.5212], ["N", 0.6924, 0.4702, 0.4672], ["O", 0.8672, 0.2329, 0.2213], ["Sr", 0.2197, 0.9664, 0.6607], ["La", 0.3893, 0.1183, 0.1014], ["Sr", 0.7627, 0.423, 0.2737], ["O", 0.2551, 0.5552, 0.5641], ["O", 0.3188, 0.533, 0.8947], ["Sr", 0.4102, 0.5303, 0.4587], ["La", 0.4362, 0.7626, 0.6291], ["Sr", 0.6654, 0.9792, 0.6182], ["O", 0.8449, 0.6175, 0.6311], ["La", 0.5962, 0.3559, 0.5716], ["O", 0.4553, 0.2776, 0.7763], ["La", 0.9254, 0.7861, 0.0258], ["La", 0.3833, 0.1765, 0.6435], ["O", 0.0351, 0.6338, 0.9576], ["N", 0.0455, 0.0493, 0.3145], ["Sr", 0.3592, 0.4713, 0.7147], ["Sr", 0.2437, 0.0717, 0.3793], ["La", 0.1007, 0.8583, 0.3227], ["Sr", 0.4347, 0.9455, 0.8542], ["Sr", 0.0295, 0.2829, 0.2944], ["La", 0.8549, 0.4393, 0.5484], ["La", 0.591, 0.181, 0.8704], ["La", 0.9713, 0.5948, 0.2832], ["N", 0.5555, 0.1372, 0.0453], ["N", 0.7267, 0.3529, 0.6852], ["N", 0.4633, 0.7293, 0.437], ["Sr", 0.7533, 0.428, 0.9003], ["La", 0.9628, 0.9339, 0.7856], ["O", 0.1247, 0.2816, 0.9365], ["N", 0.5988, 0.7882, 0.2607], ["Sr", 0.1957, 0.6925, 0.868], ["N", 0.8635, 0.0146, 0.6419], ["N", 0.421, 0.0156, 0.2704], ["O", 0.5847, 0.1325, 0.4929], ["O", 0.9703, 0.2741, 0.6078], ["La", 0.8411, 0.2055, 0.7317], ["Sr", 0.7237, 0.2125, 0.0994], ["O", 0.9275, 0.443, 0.3787], ["O", 0.3609, 0.3157, 0.0958], ["O", 0.7273, 0.853, 0.4536], ["Sr", 0.7288, 0.154, 0.3641], ["O", 0.9935, 0.9649, 0.9988], ["O", 0.6864, 0.4257, 0.0855], ["Sr", 0.4623, 0.2348, 0.3569], ["Sr", 0.303, 0.3241, 0.9138], ["O", 0.9631, 0.8279, 0.2088], ["O", 0.2314, 0.1423, 0.5613], ["O", 0.4044, 0.3267, 0.5298], ["O", 0.3519, 0.7768, 0.8026]]}, "run_times": ["r²SCAN and HSE06 on the channel's crystal in our DFT code (4 atoms): 11 s on 16 vCPUs (Intel Xeon).", "melt, quench and vibrations of the glass with PET-MAD, 6 runs (94 atoms): 2,348 to 2,632 s each on 4 vCPUs (AMD EPYC).", "r²SCAN relaxation of the glass in our DFT code, 6 runs (94 atoms): 159 to 2,312 s each on 16 vCPUs (AMD EPYC, Intel Xeon).", "levels of the glass in our DFT code, once with HSE06 and twice with dielectric-dependent PBE0, 6 runs (94 atoms): 285 to 1,768 s each on 16 vCPUs (AMD EPYC, Intel Xeon).", "melt and quench of the insulator on the channel with PET-MAD, 10 runs (281 atoms): 845 to 4,415 s each on 16 vCPUs (AMD EPYC, Intel Xeon).", "r²SCAN relaxation of the stack in our DFT code, 10 runs (371 atoms): 680 to 1,372 s each on 16 vCPUs (AMD EPYC, Intel Xeon)."]}